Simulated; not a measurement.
{"formula": "Zr5Si3N", "space_group": "P6_3/mcm", "property": "surface energy and work function", "of": {"face": "(1 0 -1 0)", "termination": "Si, with Zr at 0.50 Å beneath it as cut"}, "method": {"name": "r²SCAN on a slab", "program": "dft", "known_error": "In our r²SCAN tests, work functions were 0.2 eV too low on average and up to 0.7 (37 faces of 16 crystals), and five elements' mean surface energies within 21% of measurement; compounds' are untested."}, "notes": ["The surface stress is rough: in our test on one face of a metal, it went from 0.8 to 1.9 N/m with the mesh and the thickness.", "The cut breaks 27.0 Zr–Si (2.79 to 2.86 Å) and 18.0 Zr–Zr (3.41 Å) bonds per nm², for the two new faces together.", "The slab is bare and stoichiometric. A learned potential (PET-OMat) chose its cut and starting positions, from which r²SCAN relaxed it. A reconstruction may have been missed, and no other thickness was tried."], "structure": {"cell": {"a": 7.92, "c": 5.613}, "sites": [["Zr", "4d", "1/3", "2/3", 0], ["Zr", "6g", 0.2335, 0, 0.25], ["Si", "6g", 0.5945, 0, 0.25], ["N", "2b", 0, 0, 0]], "relaxed_in": "r²SCAN", "starting_structure": "a calculated one from the Materials Project", "slab": {"atoms": 36, "thickness_A": 13.7, "surface_cell": {"a": 5.61, "b": 7.92, "gamma": 90.0}}}, "values": {"surface_energy_J_per_m2": 2.03, "work_function_eV": 4.3, "tensile_surface_stress_averaged_over_directions_N_per_m": 3.0, "outer_atoms_move_out_from_slab_middle_A": {"Si": -0.05}}, "ground_state": {"method": "r²SCAN", "program": "dft", "energy_above_hull_meV_per_atom": 0, "magnetic_order": "none"}, "run_times": {"this_property": ["The learned potential PET-OMat, first guess at the structure, which DFT may not use (18 atoms): 7 s on 4 vCPUs (AMD EPYC).", "The learned potential PET-OMat, screening and relaxations of candidate slabs, 3 runs (at most 112 atoms): from 70 s (1 face) to 3.1 min (12 faces) on 16 vCPUs, summing to 5.4 min.", "r²SCAN relaxation in a fixed cell (90 atoms, 12 k-points, cell with vacuum, 7 steps): 6 s on one H100 GPU.", "r²SCAN single point, 2 runs: 84 s (18 atoms, 696 k-points) and 1.9 min (90 atoms, 24 k-points, cell with vacuum) on 16 vCPUs (AMD EPYC).", "r²SCAN single point, 2 runs: 1.9 min (36 atoms, 336 k-points) and 3.9 min (18 atoms, 700 k-points) on 4 vCPUs (Intel Xeon).", "r²SCAN relaxation in a fixed cell, 3 runs (cell with vacuum): from 24 s (36 atoms, 35 k-points, 5 steps) to 2.5 min (72 atoms, 15 k-points, 8 steps) on 16 vCPUs (AMD EPYC), summing to 3.3 min.", "r²SCAN single point, 4 runs: from 10 s (18 atoms, 588 k-points) to 1.7 min (72 atoms, 28 k-points, cell with vacuum) on 16 vCPUs (AMD EPYC), summing to 2.6 min.", "Together these used 4.3 vCPU-hours and 6 s of an H100.", "These runs were for 4 cuts of its faces together."]}}